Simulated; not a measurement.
{"formula": "C20H28MnNa2O26", "space_group": "C2/m", "property": "magnetocrystalline anisotropy and orbital moments", "method": {"name": "r²SCAN with spin–orbit coupling, in the projected form, by second variation", "program": "dft", "known_error": "On insulators with first-row d³ or high-spin d⁵ ions in our tests, it missed the measured anisotropy by up to 0.35 meV per magnetic atom. On eight of those in the DFT code, second variation missed by up to 0.13 meV, which was half of that crystal's measured value, and gave the wrong sign for one with a tiny anisotropy. r²SCAN has no unique form for spins that can tilt. On 60 random magnets with small cells, in the DFT code but with older PAW data and coarser k-meshes, the spin–orbit part in its multicollinear form, which we trust less, differed from the projected form's by a median of 21%, and had the other sign for 6. In the projected form, second variation came within 10% of self-consistent runs for 56 of the 58 of those that had both."}, "notes": ["These values belong to the calculated collinear order, which may well not be the real one, and another order would have others.", "The anisotropy is for 0 K, and includes the dipolar energy.", "The remaining notes are on the crystal's structure and ground state.", "In our tests on oxides of divalent Mn or Ni, the gap in r²SCAN with a U was mostly too narrow, by up to 1.8 eV.", "r²SCAN+U+rVV10 can choose the wrong magnetic order, or give one to a crystal that really has none."], "caution": "Some of these results are doubtful; see the notes after them.", "structure": {"cell": {"a": 7.016, "b": 20.212, "c": 10.334, "beta": 102.4}, "sites": [["Na", "4i", 0.3172, 0, 0.3289], ["Mn", "2a", 0, 0, 0], ["H", "4h", 0, 0.1254, 0.5], ["H", "4h", 0, 0.3663, 0.5], ["H", "8j", 0.09, 0.1342, 0.0592], ["H", "8j", 0.0876, 0.3718, 0.0609], ["H", "8j", 0.1027, 0.039, 0.7686], ["H", "8j", 0.1178, 0.461, 0.933], ["H", "8j", 0.2298, 0.2491, 0.1577], ["H", "8j", 0.2233, 0.4617, 0.401], ["C", "4h", 0, 0.1788, 0.5], ["C", "4h", 0, 0.3128, 0.5], ["C", "8j", 0.1001, 0.2108, 0.6136], ["C", "8j", 0.0997, 0.2808, 0.6137], ["C", "8j", 0.1986, 0.1643, 0.7227], ["C", "8j", 0.1971, 0.3283, 0.7211], ["O", "4g", 0, 0.1051, 0], ["O", "4g", 0, 0.4013, 0], ["O", "4i", 0.0349, 0, 0.7929], ["O", "4i", 0.3149, 0, 0.094], ["O", "4i", 0.3284, 0, 0.5611], ["O", "8j", 0.2018, 0.1042, 0.6972], ["O", "8j", 0.2031, 0.3874, 0.6968], ["O", "8j", 0.2271, 0.1947, 0.1614], ["O", "8j", 0.226, 0.3125, 0.163]], "relaxed_in": "r²SCAN+U+rVV10 (U = 1.7 eV on Mn)", "starting_structure": "a measured one from the Crystallography Open Database"}, "values": {"anisotropy_constant_MJ_per_m3": 0.0021, "anisotropy_energy_meV_per_magnetic_atom": 0.0093, "easy_axis": "b", "hard_axis": "[1 0 −0.77]", "direction_is_clear_of_the_known_error": false, "spin_magnetisation_T": 0.08}, "ground_state": {"method": "r²SCAN+U+rVV10", "program": "dft", "energy_above_hull_meV_per_atom": 91, "magnetic_order": "ferromagnetic", "kind_of_order_is_decided_in_this_method": false}, "notes_on_the_results": {"notes": ["Spin–orbit coupling is added to the collinear state by second variation. In r²SCAN the spin moments within atomic spheres are Mn 4.24 μB. This calculation leaves out the U, so its moments and gap differ from the ground state's. Without spin–orbit coupling, and on a rough k-mesh, the gap is about 0.8 eV.", "The easiest direction comes out as b. Spins along [1 0 0.62] cost 0.0093 meV per magnetic atom more, and along [1 0 −0.77], the hardest, 0.0288. The barrier between the first two is K = 0.0021 MJ/m³. K is less than semilocal functionals usually miss by in an insulator, so which direction is easier isn't settled.", "In meV per magnetic atom, the energy along [1 0 0.62] less that along b is made of +0.0098 from spin–orbit coupling in second variation and −0.0005 from the dipolar fields between the atoms (without a sample's shape). Half the change in each element's spin–orbit energy is Na −0.0001, Mn +0.0086, H +0.0000, C +0.0000, O +0.0014. That splits what two elements cause together equally between them, and would add up to the first part if second order were exact.", "Orbital moments projected on orthogonalised (Löwdin) atomic orbitals are all under 0.002 μB.", "The anisotropy field 2|K|/M would be 0.064 T and the hardness 0.63, but no field, magnetic hardness or energy product is given as a value, since K's sign isn't settled.", "The dipolar part is summed over the spin density of the run without spin–orbit coupling. It leaves out each atom's field on itself, taking an atom to be all the points that lie nearest to it. With touching spheres as the atoms, it would be −0.0044 meV per magnetic atom, in place of −0.0005.", "In its projected form, r²SCAN sees the spin density only along the direction that is being tested, so a tilt of the spins away from that direction has no exchange field.", "The finest k-mesh has 192 points, with a smearing of 0.05 eV. The directions are compared by their free energies at that smearing. The PAW data and the cutoff, of 594 eV, are the defaults of the DFT code.", "The remaining notes are on the crystal's structure and ground state.", "Its volume ends 6% smaller than in the measured structure from which it began. The calculation leaves out thermal and zero-point expansion.", "The magnetic order is undecided, since the lowest states are too close to rank with confidence. The spins lie 7.0 Å or more apart and hardly couple, so they would be paramagnetic at all but the lowest temperatures."]}, "run_times": {"this_property": ["r²SCAN single point, 2 runs (77 atoms, spin-polarised): 78 s (20 k-points) and 96 s (24 k-points) on 8 vCPUs (Intel Xeon).", "NumPy and SciPy, dipolar sum over the spin density: 2.6 min on 8 vCPUs (Intel Xeon).", "r²SCAN single point with force-theorem magnetic anisotropy, continued from the converged state, 2 runs (77 atoms, 24 k-points, spin-polarised): 4.2 min and 12 min (192-point k-mesh for the non-self-consistent bands) on 8 vCPUs (Intel Xeon).", "Together these used 2.9 vCPU-hours."]}}